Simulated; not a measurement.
{"property": "hyperfine couplings of a paramagnetic defect, as ESR and ENDOR would see them", "host": "β-Si₃N₄", "formula": "Si3N4", "defect": "a vacancy of N", "symbol": "v_N", "charge": 2, "spin_S": "1/2", "lies_on": "site 1 of N's 2 kinds (3 Si at a mean 1.73 Å in the crystal)", "method": "Every coupling is calculated by DFT, and not measured, in the plane-wave PAW program VASP 6.6.1 (a patched build), with the tensors as in Szász, Hornos, Marsman and Gali (Phys. Rev. B 88, 075202). Each is under its method's name: the screened hybrid HSE06; DD-PBE0, an unscreened hybrid with a share of 1/ε∞ = 0.248 of exact exchange (with ε∞ from r²SCAN in our DFT code); the meta-GGA r²SCAN; or the GGA PBEsol. With less exact exchange a trapped carrier tends to spread further. The cell has 168 sites, on r²SCAN's lattice from our DFT code, with the Γ point alone, a cutoff of 400 eV and the PAW files N and Si_GW. The starting structure and the spin came from an earlier search over sites, shapes and spins, in r²SCAN and HSE06 in our DFT code. HSE06 relaxed it at that spin, aiming at forces under 0.05 eV/Å. Each method was then made self-consistent at that one structure and spin, from HSE06's orbitals. The contact term includes VASP's perturbative term for the core's polarisation at N, which VASP finds with a GGA's potential in every method. It leaves out the frozen core's polarisation at Si. The calculation is scalar-relativistic, with no spin–orbit coupling, and so has no g shift and no orbital term. It has no vibrations either. Nuclear spins, moments and abundances are from EasySpin's table, after Stone (IAEA INDC(NDS)-0658 and 0650).", "lab_check": "For nuclei other than transition-metal guests' own, the method passed its check against 73 measured couplings of 45 centres: HSE06's median error in a coupling's size was 7%, with 65 within 30%. DD-PBE0's was 7%, r²SCAN's 10% and PBEsol's 19%. HSE06's median error in 16 measured quadrupole couplings' sizes was 8%, and 58 of 71 centres had the point group of their source's model. Signs weren't checked, and many of the measured values were read from abstracts or from others' tables. Another 8 measured centres have no finished calculation.", "known_error": "In tests in HSE06 on a few centres, the largest coupling of the atom with the most spin changed by up to 7% in a cell twice as large (5 centres, in SiC, AlN, Si₃N₄ and HfO₂), by up to 3% with a higher cutoff and finer grids (9 centres), and by under 1% when relaxed further (10). In the first two of those tests, weaker couplings changed by up to 11% and 6%. All of those were at the Γ point. For five more centres in smaller cells of InGaZnO₄, In₂O₃ and ZnO, three of them at a mean-value point, the higher cutoff and finer grids changed none by over 4%. In narrower gaps the spin reaches further, and the errors are larger: for Se⁺ in Si, in PBEsol, 512 sites on a mesh changed the nearest Si's coupling by about 20%, and a weaker one by over a factor of two. Each PAW file was tested on a few small radicals or free ions, against all-electron X2C in PySCF in the same functional, with the coupling's operator by our own code. Each isotope below has VASP's error in a for the worst test with s-like spin, and for the worst with pure p or d spin, whose a comes from polarisation alone, where there was such a test. Those errors are percentages of the all-electron HSE06 value, and a positive one lies on the side away from zero. With p or d spin, much of r²SCAN's and PBEsol's difference from HSE06 in a is this error in the core's treatment, so b and the atoms' spins compare the functionals more fairly. The field gradients weren't tested in that way. Quadrupole couplings of B, Zn, Ga, Ge and In may be somewhat off. Searching 61 defects again, with three times the random moves, found a lower state at 7 of their 183 stable charges (4%).", "definitions": "Couplings are for H = S·A·I, with the state's whole spin S, and include the sign of the isotope's magnetic moment. The isotropic part a is the contact term. The axial part b is half of the dipolar principal value of largest size, so an axial tensor has a + 2b along its axis and a − b across it. At g = 2, 28.0 MHz splits a line by 1 mT. Vzz is the electric field gradient's principal value of largest size, and η is |Vxx − Vyy|/|Vzz|. In the methods other than HSE06, b and Vzz are from the principal values whose axes lie nearest to HSE06's. An atom's spin is the net spin, in electrons, of all the space that is nearer to it than to any other atom, so a vacancy's is shared among its neighbours. The parts by angular momentum are those within its PAW sphere, which misses much of a diffuse orbital and can take in some of a neighbour's. Places are in Å from the defect's middle. They and the axes are in the Cartesian frame of the primitive cell below. A small v is a vacancy.", "notes": ["In the search this charge was never the lowest, at any Fermi level in the gap, so it would be seen only out of equilibrium, as after light or irradiation."], "structure_in_HSE06": {"in_words": "A 3-fold site of N is empty.", "atoms_as_element_x_y_z_spin": ["Si 1.85 0.80 0.00 0.21", "Si -0.23 -2.01 0.00 0.21", "Si -1.63 1.21 0.00 0.19"]}, "spin_on_all_atoms_by_element": {"HSE06": {"N": 0.35, "Si": 0.65}, "DD-PBE0": {"N": 0.35, "Si": 0.65}, "r²SCAN": {"N": 0.36, "Si": 0.64}, "PBEsol": {"N": 0.39, "Si": 0.61}}, "isotopes": {"²⁹Si": {"I": "1/2", "γ/2π_MHz/T": -8.465, "natural_abundance_percent": 4.6832, "tests_on_radicals": {"with s-like spin": {"all_electron_a_in_HSE06_MHz": -416, "VASP's_error_percent": {"HSE06": 1, "r²SCAN": -5, "PBEsol": 2}}, "with pure p spin": {"all_electron_a_in_HSE06_MHz": -145, "VASP's_error_percent": {"HSE06": 3, "r²SCAN": -15, "PBEsol": 8}}, "VASP's_error_in_b_in_HSE06_percent": -1}}, "¹⁴N": {"I": "1", "γ/2π_MHz/T": 3.078, "Q_barn": 0.02044, "natural_abundance_percent": 99.632, "tests_on_radicals": {"with s-like spin": {"all_electron_a_in_HSE06_MHz": 127, "VASP's_error_percent": {"HSE06": 2, "r²SCAN": 13, "PBEsol": 5}}, "with pure p spin": {"all_electron_a_in_HSE06_MHz": 26.2, "VASP's_error_percent": {"HSE06": 6, "r²SCAN": 67, "PBEsol": 22}}, "VASP's_error_in_b_in_HSE06_percent": 3}}}, "about_the_shells": "No symmetry was imposed on the runs. The approximate point group has those of the crystal's operations that keep the nearby atoms within 0.07 Å (0.2 Å in a flexible network, if its bonds match), and the main spins and their couplings within 15%, in HSE06 or on a mesh if one was run. Spins and tensors are averaged over it, since the supercell and its k-point often have less symmetry than the defect. Where they split like nuclei by more than that, the group found is too low. A shell is the nuclei of one element that lie about as far from the defect's middle and whose principal values match within about 5% of the largest, by symmetry or by chance. Its values are their mean, and its place, neighbours and axis are those of one of them. Only the defect's own atoms, those with the most spin and the most strongly coupled are given, and none that lies nearly as close to the defect's image in the next cell. The values are for one frozen structure, whose spin can be gathered on fewer atoms than ESR finds. A real centre that hops or tunnels between like distortions shows their average, and one on another of the host's sites may differ.", "approximate_point_group": "Cs", "shells": [{"nucleus": "²⁹Si", "count": 1, "role": "the one with the most spin in HSE06", "place_Å": "1.85 0.80 0.00", "neighbours": "3 N at 1.68 Å", "spin_on_each_atom": {"HSE06": 0.214, "DD-PBE0": 0.213, "r²SCAN": 0.21, "PBEsol": 0.198}, "spin_in_its_sphere_in_HSE06": {"s": 0.011, "p": 0.037, "d": 0.011}, "isotropic_a_MHz": {"HSE06": -93.2, "DD-PBE0": -92.1, "r²SCAN": -112, "PBEsol": -103}, "axial_b_MHz": {"HSE06": -14.2, "DD-PBE0": -14.1, "r²SCAN": -14.6, "PBEsol": -13.6}, "principal_values_in_HSE06_MHz": [-122, -79.2, -78.9], "axis_of_b_in_HSE06": "0.91 0.41 0.00"}, {"nucleus": "²⁹Si", "count": 1, "place_Å": "-0.23 -2.01 0.00", "from_the_nearest_atom_with_the_most_spin_Å": 3.49, "neighbours": "3 N at 1.68 Å", "spin_on_each_atom": {"HSE06": 0.207, "DD-PBE0": 0.206, "r²SCAN": 0.203, "PBEsol": 0.193}, "spin_in_its_sphere_in_HSE06": {"s": 0.01, "p": 0.035, "d": 0.011}, "isotropic_a_MHz": {"HSE06": -86.8, "DD-PBE0": -85.7, "r²SCAN": -106, "PBEsol": -97.3}, "axial_b_MHz": {"HSE06": -13.5, "DD-PBE0": -13.5, "r²SCAN": -14.0, "PBEsol": -13.1}, "principal_values_in_HSE06_MHz": [-114, -73.4, -73.1], "axis_of_b_in_HSE06": "0.11 0.99 0.00"}, {"nucleus": "²⁹Si", "count": 1, "place_Å": "-1.63 1.21 0.00", "from_the_nearest_atom_with_the_most_spin_Å": 3.5, "neighbours": "3 N at 1.68 Å", "spin_on_each_atom": {"HSE06": 0.195, "DD-PBE0": 0.194, "r²SCAN": 0.192, "PBEsol": 0.182}, "spin_in_its_sphere_in_HSE06": {"s": 0.009, "p": 0.032, "d": 0.011}, "isotropic_a_MHz": {"HSE06": -76.8, "DD-PBE0": -75.7, "r²SCAN": -95.1, "PBEsol": -87.9}, "axial_b_MHz": {"HSE06": -12.4, "DD-PBE0": -12.4, "r²SCAN": -12.9, "PBEsol": -12.2}, "principal_values_in_HSE06_MHz": [-102, -64.5, -64.3], "axis_of_b_in_HSE06": "0.81 -0.59 0.00"}, {"nucleus": "¹⁴N", "count": 2, "place_Å": "1.40 2.42 0.00", "from_the_nearest_atom_with_the_most_spin_Å": 1.68, "neighbours": "3 Si at 1.68 to 1.76 Å", "spin_on_each_atom": {"HSE06": 0.044, "DD-PBE0": 0.044, "r²SCAN": 0.044, "PBEsol": 0.044}, "spin_in_its_sphere_in_HSE06": {"s": 0.005, "p": 0.027}, "isotropic_a_MHz": {"HSE06": 12.9, "DD-PBE0": 12.8, "r²SCAN": 14.0, "PBEsol": 11.9}, "core's_part_of_a_in_HSE06_MHz": -1.92, "axial_b_MHz": {"HSE06": 2.19, "DD-PBE0": 2.21, "r²SCAN": 2.31, "PBEsol": 2.12}, "principal_values_in_HSE06_MHz": [17.2, 10.8, 10.6], "axis_of_b_in_HSE06": "0.69 0.73 0.00", "quadrupole_coupling_eQVzz/h_MHz": {"HSE06": -1.95, "DD-PBE0": -1.96, "r²SCAN": -1.87, "PBEsol": -1.81}, "η_in_HSE06": 0.22}, {"nucleus": "¹⁴N", "count": 1, "place_Å": "-2.80 0.01 0.00", "from_the_nearest_atom_with_the_most_spin_Å": 4.71, "neighbours": "3 Si at 1.68 to 1.76 Å", "spin_on_each_atom": {"HSE06": 0.041, "DD-PBE0": 0.041, "r²SCAN": 0.042, "PBEsol": 0.042}, "spin_in_its_sphere_in_HSE06": {"s": 0.004, "p": 0.025}, "isotropic_a_MHz": {"HSE06": 12.0, "DD-PBE0": 12.0, "r²SCAN": 13.2, "PBEsol": 11.2}, "core's_part_of_a_in_HSE06_MHz": -1.79, "axial_b_MHz": {"HSE06": 2.05, "DD-PBE0": 2.07, "r²SCAN": 2.18, "PBEsol": 2.0}, "principal_values_in_HSE06_MHz": [16.1, 10.0, 9.86], "axis_of_b_in_HSE06": "0.97 -0.23 0.00", "quadrupole_coupling_eQVzz/h_MHz": {"HSE06": -1.91, "DD-PBE0": -1.91, "r²SCAN": -1.83, "PBEsol": -1.77}, "η_in_HSE06": 0.21}, {"nucleus": "¹⁴N", "count": 4, "place_Å": "2.46 0.23 1.46", "from_the_nearest_atom_with_the_most_spin_Å": 1.68, "neighbours": "3 Si at 1.68 to 1.76 Å", "spin_on_each_atom": {"HSE06": 0.022, "DD-PBE0": 0.022, "r²SCAN": 0.022, "PBEsol": 0.023}, "spin_in_its_sphere_in_HSE06": {"s": 0.002, "p": 0.013}, "isotropic_a_MHz": {"HSE06": 4.46, "DD-PBE0": 4.44, "r²SCAN": 5.14, "PBEsol": 3.61}, "core's_part_of_a_in_HSE06_MHz": -1.0, "axial_b_MHz": {"HSE06": 1.2, "DD-PBE0": 1.21, "r²SCAN": 1.27, "PBEsol": 1.17}, "principal_values_in_HSE06_MHz": [6.87, 3.28, 3.23], "axis_of_b_in_HSE06": "0.81 0.25 0.53", "quadrupole_coupling_eQVzz/h_MHz": {"HSE06": -2.19, "DD-PBE0": -2.19, "r²SCAN": -2.11, "PBEsol": -2.03}, "η_in_HSE06": 0.26}, {"nucleus": "¹⁴N", "count": 2, "place_Å": "-1.43 2.01 1.46", "from_the_nearest_atom_with_the_most_spin_Å": 3.79, "neighbours": "3 Si at 1.68 to 1.76 Å", "spin_on_each_atom": {"HSE06": 0.021, "DD-PBE0": 0.021, "r²SCAN": 0.021, "PBEsol": 0.021}, "spin_in_its_sphere_in_HSE06": {"s": 0.002, "p": 0.012}, "isotropic_a_MHz": {"HSE06": 4.06, "DD-PBE0": 4.04, "r²SCAN": 4.74, "PBEsol": 3.32}, "core's_part_of_a_in_HSE06_MHz": -0.93, "axial_b_MHz": {"HSE06": 1.13, "DD-PBE0": 1.14, "r²SCAN": 1.2, "PBEsol": 1.1}, "principal_values_in_HSE06_MHz": [6.32, 2.96, 2.91], "axis_of_b_in_HSE06": "0.62 -0.58 -0.53", "quadrupole_coupling_eQVzz/h_MHz": {"HSE06": -2.19, "DD-PBE0": -2.19, "r²SCAN": -2.11, "PBEsol": -2.03}, "η_in_HSE06": 0.26}, {"nucleus": "²⁹Si", "count": 4, "place_Å": "4.06 -0.50 1.46", "from_the_nearest_atom_with_the_most_spin_Å": 2.96, "neighbours": "4 N at 1.72 to 1.76 Å", "spin_on_each_atom": {"HSE06": 0.002, "DD-PBE0": 0.002, "r²SCAN": 0.002, "PBEsol": 0.003}, "spin_in_its_sphere_in_HSE06": {"s": 0.001, "p": 0.001, "d": 0.001}, "isotropic_a_MHz": {"HSE06": -5.39, "DD-PBE0": -5.38, "r²SCAN": -5.59, "PBEsol": -6.27}, "axial_b_MHz": {"HSE06": -0.36, "DD-PBE0": -0.36, "r²SCAN": -0.36, "PBEsol": -0.32}, "principal_values_in_HSE06_MHz": [-6.11, -5.07, -4.97], "axis_of_b_in_HSE06": "0.86 -0.50 -0.11"}], "agreement_between_methods": {"about": "Each is against HSE06. The overlap is 1 − Σ|s − s′|/Σ(|s| + |s′|) over all atoms, and is 1 where their spins are the same. The counts and the mean are over the shells above that have a principal value of 5 MHz or more in HSE06, and the mean is of the changes' sizes, in the principal value whose axis lies nearest to that of HSE06's largest. DD-PBE0 has nearly HSE06's share of exact exchange in this host, so their agreement is little test.", "DD-PBE0": {"overlap_of_the_atoms'_spins": 1.0, "shells_with_the_same_sign_of_a": "8 of 8", "same_strongest_shell": true, "mean_change_in_the_largest_principal_value_percent": 0}, "r²SCAN": {"overlap_of_the_atoms'_spins": 0.99, "shells_with_the_same_sign_of_a": "8 of 8", "same_strongest_shell": true, "mean_change_in_the_largest_principal_value_percent": 12}, "PBEsol": {"overlap_of_the_atoms'_spins": 0.96, "shells_with_the_same_sign_of_a": "8 of 8", "same_strongest_shell": true, "mean_change_in_the_largest_principal_value_percent": 10}}, "host_crystal": {"space_group": "P6_3/m", "primitive_cell_Å": ["0.0000 0.0000 -2.9061", "3.8027 -6.5865 0.0000", "-7.6055 0.0000 0.0000"], "supercell_matrix": [[0, 2, 1], [0, 1, -1], [-4, -1, 0]], "nearest_image_Å": 13.2}, "run_times": ["a rough start in PBEsol or PBEsol+U, an HSE06 relaxation, and the couplings in HSE06 and then in the three other methods, in VASP (167 atoms): 3,362 s on 16 vCPUs (AMD EPYC)."]}